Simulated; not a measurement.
{"formula": "V12Au3Ge", "space_group": "Pmmm", "property": "relaxed structure and formation energy", "method": {"name": "r²SCAN", "program": "our DFT code", "known_error": "On magnetic metals in our tests, it missed measured formation enthalpies by 0.08 eV per atom and volumes by 2% on average. Its competing phases and elements may have used any of our builds. Put on one zero, their energies agreed within 0.13 meV per atom in nine of ten, but about one magnetic run in fifty ended in another state."}, "notes": ["A learned potential took the relaxation's first steps, and DFT finished it. No distortion of lower symmetry was looked for, except any that an order of spins or orbitals brings, so the crystal may be unstable against one.", "The values with spin–orbit coupling rest on a further run, with no atom moved and the spins started along c. All the others leave it out. In our tests on six compounds, our DFT code and VASP differed by 0.01 eV per atom on average in the coupling's effect on the formation energy.", "The hull is built from a list of measured and predicted phases of these elements, in the same method. Most of those were relaxed by a learned potential and then loosely by DFT, which in a few left the potential's cell as it was.", "In our tests the cohesive energies of 22 transition metals missed by 0.4 eV per atom on average, and a compound carries its elements' errors in proportion.", "The states at the Fermi level are averaged over about 0.1 eV.", "A label such as V1 counts that element's sites, in the structure's order.", "The formation energy is relative to bcc V, fcc Au and diamond Ge.", "Our list of phases has no other structure of this formula, so none was compared.", "r²SCAN can give a metal moments that are too large, or that the real one lacks, and can choose the wrong order."], "caution": "Some of these results are doubtful; see the notes after them.", "structure": {"cell": {"a": 4.862, "b": 4.852, "c": 9.715}, "sites": [["V", "2i", 0.2497, 0, 0], ["V", "2j", 0.2554, 0, 0.5], ["V", "2r", 0, 0.5, 0.1233], ["V", "2r", 0, 0.5, 0.3746], ["V", "4v", 0.5, 0.2517, 0.2554], ["Au", "1f", 0.5, 0.5, 0], ["Au", "2q", 0, 0, 0.25], ["Ge", "1h", 0.5, 0.5, 0.5]], "relaxed_in": "r²SCAN", "before_relaxation": {"source": "a calculated one from the Alexandria database", "space_group": "Pmmm", "cell": {"a": 4.843, "b": 4.853, "c": 9.682}, "sites": [["V", "2i", 0.2483, 0, 0], ["V", "2j", 0.257, 0, 0.5], ["V", "2r", 0, 0.5, 0.1219], ["V", "2r", 0, 0.5, 0.3737], ["V", "4v", 0.5, 0.2521, 0.2584], ["Au", "1f", 0.5, 0.5, 0], ["Au", "2q", 0, 0, 0.2491], ["Ge", "1h", 0.5, 0.5, 0.5]]}}, "values": {"formation_energy_eV_per_atom": -0.181, "energy_above_hull_meV_per_atom": 5, "cohesive_energy_eV_per_atom": 4.57, "band_gap_eV": 0.0, "states_at_fermi_level_per_eV_per_atom": 0.89, "unenhanced_sommerfeld_coefficient_mJ_per_K2_per_mol_of_atoms": 2.1, "density_g_per_cm3": 9.24, "volume_Å3_per_atom": 14.32, "magnetic_order": "antiferromagnetic", "kind_of_order_is_decided_in_this_method": false, "net_moment_μB_per_formula_unit": 0.0, "formation_energy_with_spin_orbit_eV_per_atom": -0.21, "band_gap_with_spin_orbit_eV": 0.0, "states_at_fermi_level_with_spin_orbit_per_eV_per_atom": 0.9, "dimensions_of_bonding": 3, "is_polar": false, "nearest_neighbours_Å": {"V–V": 2.38, "V–Ge": 2.66, "V–Au": 2.71}, "neighbours": {"V1 and V3": "10 V (2 at 2.39 to 2.44 and 8 at 2.97 to 3.02 Å) and 4 Au at 2.71 to 2.72 Å", "V2 and V4": "10 V (2 at 2.38 to 2.48 and 8 at 2.92 to 2.99 Å), 2 Ge at 2.70 to 2.72 Å and 2 Au at 2.71 to 2.73 Å", "V5": "10 V (2 at 2.41 to 2.44 and 8 at 2.92 to 3.02 Å), 1 Ge at 2.66 Å and 3 Au (2 at 2.72 and 1 at 2.76 Å)", "Au1 and Au2": "12 V at 2.71 to 2.76 Å [icosahedron]", "Ge": "12 V (4 at 2.66, 4 at 2.70 and 4 at 2.72 Å) [icosahedron]"}, "lowest_mixture_of_other_formulas": [{"formula": "V3Au", "space_group": "Pm-3n", "share_of_atoms": 0.75, "formation_energy_eV_per_atom": -0.121, "structure_is_from": "the Materials Project"}, {"formula": "V3Ge", "space_group": "Pm-3n", "share_of_atoms": 0.25, "formation_energy_eV_per_atom": -0.384, "structure_is_from": "the Materials Project"}], "energy_above_that_mixture_meV_per_atom": 5}, "notes_on_the_results": {"notes": ["The magnetic order is undecided, since the lowest states are too close to rank with confidence.", "In its magnetic order, a distortion strains the crystal by up to 0.2% and shifts atoms by up to 0.05 Å, which is averaged out in the structure that is given."]}, "run_times": {"relaxation_and_ground_state": ["The learned potential PET-OMat, first guess at the structure, which DFT may not use (16 atoms): 12 s on 4 vCPUs (Intel Xeon).", "Our DFT code, r²SCAN single point, 2 runs (16 atoms): 27 s (144 k-points, light settings) and 37 s (48 k-points, spin-polarised) on 4 vCPUs (Intel Xeon).", "Our DFT code, r²SCAN single point, 64 runs (spin-polarised): from 10 s (16 atoms, 144 k-points, light settings) to 6.4 min (16 atoms, 384 k-points) on 16 vCPUs (Intel Xeon), summing to 81 min.", "Our DFT code, r²SCAN relaxation, 7 runs (16 atoms, 180 k-points, spin-polarised): from 25 s (4 steps) to 5.4 min (6 steps) on 16 vCPUs (Intel Xeon), summing to 21 min.", "Our DFT code, r²SCAN single point, 7 runs (spin-polarised, light settings): from 1.7 min (32 atoms, 72 k-points) to 7.5 min (16 atoms, 144 k-points) on 16 vCPUs (Intel Xeon), summing to 32 min.", "Our DFT code, r²SCAN single point (16 atoms, 48 k-points, spin-polarised): 18 min on 4 vCPUs (Intel Xeon).", "Our DFT code, r²SCAN single point with band energies (16 atoms, 384 k-points, bands at 499 k-points, spin-polarised): 7.8 min on 16 vCPUs (Intel Xeon).", "Our DFT code, r²SCAN single point with density of states (16 atoms, 72 k-points, 576-point k-mesh for the density of states, spin-polarised): 2.1 min on 16 vCPUs (Intel Xeon).", "Our DFT code, r²SCAN+SOC single point with density of states (16 atoms, 72 k-points, 576-point k-mesh for the density of states): 4.6 min on 16 vCPUs (Intel Xeon).", "Together these used 41 vCPU-hours."]}}